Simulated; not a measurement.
{"formula": "LaCrSbO6", "space_group": "Cc", "property": "band gap", "method": {"name": "HSE06, without phonons or spin–orbit coupling, but for the values that name the coupling", "program": "dft", "known_error": "In our tests on 44 magnetic insulators of 3d metals, HSE06 missed the measured gap, mostly an edge of absorption, by 0.7 eV on average, and was usually too wide."}, "notes": ["Whether the gap is direct is judged in the zone of the magnetic cell, which is twice as large as the crystal's primitive cell and folds its bands.", "Excitations within a partly filled d shell can absorb light far below this gap.", "That is with the moments along c, and is only an estimate, since a magnet's band edges may be other states in the two methods.", "The remaining notes are on the crystal's structure and ground state.", "r²SCAN+U can choose the wrong magnetic order, or give one to a crystal that really has none.", "With a U, an order of the d orbitals can distort a crystal far more than it really does."], "caution": "The crystal's structure or ground state is in some doubt; see the notes after the results.", "values": {"band_gap_eV": 2.8, "gap_type": "indirect", "least_direct_gap_eV": 2.86, "band_gap_with_spin_orbit_eV": 2.8, "sizes_of_the_largest_moments_within_atomic_spheres_μB": {"Cr": 1.69}}, "structure": {"cell": {"a": 5.131, "b": 8.992, "c": 10.411, "beta": 90.74}, "sites": [["La", "4a", 0, 0.0049, 0], ["Cr", "4a", 0.0004, 0.3355, 0.2501], ["Sb", "4a", 0.0109, 0.3356, 0.75], ["O", "4a", 0.1355, 0.4978, 0.1439], ["O", "4a", 0.1896, 0.1875, 0.1474], ["O", "4a", 0.2118, 0.1878, 0.6447], ["O", "4a", 0.322, 0.3127, 0.3525], ["O", "4a", 0.3288, 0.3145, 0.8561], ["O", "4a", 0.3933, 0.0109, 0.8548]], "relaxed_in": "r²SCAN+U (U = 1 eV on Cr)", "starting_structure": "a calculated one from the Alexandria database"}, "ground_state": {"method": "r²SCAN+U", "program": "dft", "energy_above_hull_meV_per_atom": 22, "band_gap_eV": 1.14, "band_gap_with_spin_orbit_eV": 1.13, "magnetic_order": "antiferromagnetic"}, "notes_on_the_results": {"notes": ["Spin–orbit coupling doesn't change the gap in r²SCAN+U on this structure, and so is taken not to change HSE06's.", "The remaining notes are on the crystal's structure and ground state.", "The crystal's relaxation began in space group P-31c with 18 atoms in the primitive cell, and didn't keep that symmetry.", "Learned potentials relaxed some other structures of this formula and put them higher, and DFT didn't calculate them, so one may still be lower."]}, "run_times": {"this_property": ["HSE06 single point with band energies (36 atoms, 16 k-points, bands at 4 k-points, spin-polarised): 3.1 min on 16 vCPUs (AMD EPYC)."]}}